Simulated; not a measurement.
{"step": "Al(C2H5)3* → Al(C2H5)2* + C2H5*", "covered_by": "(Cp)*, 3 in the cell, or 1.8 a nm²", "abbreviations": {"Cp": "cyclopentadienyl, C5H5"}, "face": "NiAl(110)", "about": "Part of a network of reactions for the thermal atomic layer deposition of NiAl on itself. The slab was cut from the crystal at rev-vdW-DF2's lattice (a = 2.881 Å), and is 6.2 Å thick, with its lowest 50% of atoms held and Al and Ni outermost. In rev-vdW-DF2 it had the lowest surface energy of 8 endings of 5 low-index faces that aren't polar, each in its smallest cell, at chemical potentials midway between those of the film's equilibria with its two neighbouring solids. In rev-vdW-DF2's tests of this slab with Cl, CO and an adatom, a finer k-mesh than the energies' moved an energy of adsorption by up to 0.02 eV (1.2%), a wider cell (where the site was the same) by 0.01 eV (1.1%), and more held layers by 0.04 eV (2.9%), where the percentages are of those energies' mean size.", "method": "Plane-wave PAW DFT in our DFT code. rev-vdW-DF2 made the structures and vibrations, from starts that learned potentials proposed, and r²SCAN+rVV10, optB88-vdW and RPBE are single points on those structures. optB88-vdW is close kin to rev-vdW-DF2, so their agreement shows little. RPBE has no dispersion, so it binds large fragments too weakly, to the slab and to each other. A star marks what is adsorbed. Energies are electronic, with no zero-point energy unless they say so. PET-MAD ran with D3 dispersion. The slab is Al56Ni56, with its lowest 56 atoms held, in a cell of 1.64 nm² by 25 Å, with a dipole correction. Its k-mesh is 2×2 shifted for structures and 3×3 for energies, which are extrapolated from a Gaussian smearing of 0.2 eV. Each energy had a search for lower electronic states. rev-vdW-DF2's also tested for a magnet, and the other methods have spin only where it found one. In a bond or a structure the slab's atoms are marked (s) and the layer's (l), and z is from the slab's highest atom under the layer alone. Atoms count as bonded within 1.22 times the sum of their covalent radii plus 0.1 Å, and hollows of different stacking aren't told apart. Wavenumbers are with the slab held still, so by the reduced mass the stretch of a bond to one of its atoms is too low, by up to about half where that atom is much the lighter. The layer is held still too, so the stretch of a heavy atom's bond to one of its light atoms can be several times too low. The layer's copies are spectators, and whatever the equation names is added to them. Every structure has that same count, which stay whole on the slab but are arranged anew, and its energy is taken against the layer alone, as its own search arranged it, which needn't be the lowest way. What is added can squeeze the spectators into the rest of a small cell, which can cost more than on a wide face at this coverage. Only a metal atom that is added, bare or in a complex, may bond to spectators, and not if one of its ligands is their like. Any other bond to one counts as another species, and so as another step. Whether such a layer would form, or last at a process's temperature, isn't tested here. Each reactant and product is at its lowest found, in a cell of its own with the whole layer. But Al(C2H5)3* was sought by landing the free molecule, so a lower form may lie behind a barrier. A path may pass through such a form, and the values still count from the given one.", "the_layer_alone_in_rev-vdW-DF2": {"copies_by_their_bonds": {"C to 1 Al; C to 1 Al and 1 Ni (×2); C to 1 Ni (×2)": 2, "C to 1 Al (×2); C to 1 Ni": 1}}, "search": "The learned potential PET-MAD began 18 scans and 40 guesses with the bonds half made, tried tops in 64 further arrangements of the spectators, and refined the lowest. DFT tried 4 of its lowest paths, and a lower one may exist. Moves between sites, of the spectators too, are taken to be faster than the step.", "known_errors": ["Against 15 barriers of small molecules on Ru, Rh, Ir and NiAl, derived from measurements (three are those of functionals that match molecular beams, one of them RPBE), the mean absolute error was 0.41 eV (46% of the mean size) in rev-vdW-DF2, 0.50 (55%) in r²SCAN+rVV10, 0.35 (39%) in optB88-vdW and 0.16 (18%) in RPBE. On average rev-vdW-DF2 put the 7 from the gas 0.56 eV (77%) too low, the 5 splittings on the surface 0.29 eV (31%) too low and the 3 recombinations 0.28 eV (22%) too high. In rev-vdW-DF2, 29 differences between them of over 0.2 eV (0.87 on average) were 58% off, and 86% had the right sign. So rev-vdW-DF2 missed our pass mark (0.2 eV and 25%, with differences under 50% off and 85% right in sign). RPBE met it. Trends between faces are barely tested. No measured case had a halogen, a precursor or a large ligand, or was on Mo or a silicide.", "In all 26 whole reactions that were checked against tabulated enthalpies (of metal halides, carbonyls and RuO₄), all four methods put the way from the gaseous precursor to the film too far uphill, by a mean 1.6 to 1.9 eV a molecule (47% to 57% of the mean size). Their spread doesn't show this error, and how it's shared among the steps is unknown.", "That check is of clean faces. Among spectators only two values were checked, water's binding among O on Ru and CO's barrier to burning among O on Rh (with 0.44 of a layer, against the measured 0.5), and the mean absolute error was 0.18 eV (20% of the mean size) in rev-vdW-DF2, 0.33 (37%) in r²SCAN+rVV10, 0.18 (21%) in optB88-vdW and 0.27 (30%) in RPBE. These are too few for a pass.", "A lower arrangement may exist. A fragment that is no step's reactant has seldom had such a start.", "Of 161 random states and tops on covered faces, a search twice as long from another seed found one lower by over 0.1 eV for 29 (18%), by 1.12 eV at most, and only a higher one for 25. It found one for 1 of the 2 that had none.", "In 14 random cases with no spin in the narrower cells, VASP's r²SCAN+rVV10 gave the saddles' heights over their two ends within 0.008 eV of this program's on average (1.0% of their mean size), and 0.04 eV at worst."], "outcome": "On the lowest proposed path DFT couldn't converge this step's saddle, so the barrier is only an estimate, which may be too high or too low. The top is no stationary point: DFT relaxed it with its reacting coordinates held where PET-MAD's path was highest, and with springs on any other bond within the adsorbate that was about to part. ", "top_above_the_reactants_eV": {"clean": {"r²SCAN+rVV10": 0.19, "optB88-vdW": 0.27, "RPBE": 0.26}}, "top_above_the_free_molecule_eV": {"clean": {"r²SCAN+rVV10": -1.18, "RPBE": 0.42}}, "entrance": "PET-MAD pressed the molecule through the layer onto the slab and lifted it off in several ways, and DFT relaxed only the highest point of the lowest one or two, with the height of its centre held and springs that keep its bonds from stretching far, which can raise it. A point whose layer then moved by over 0.8 Å is passed over, so the easiest way in may be lower. It lay 5.0 Å from the slab, and at -0.25 eV against the free molecule in rev-vdW-DF2. So no clear barrier over the gas was seen, but the potential may hide one further in. The layer moved by up to 0.5 Å in that relaxation, so a point further in may lie higher.", "in_rev-vdW-DF2": {"apart": {"Al(C2H5)3*": "Al to 1 Al and 2 Ni; C to 1 Al"}, "at_the_top": {"bonds_to_the_slab_Å": {"Al1–Ni(s)": [2.39, 2.75], "Al1–Al(s)": [2.97], "C2–Ni(s)": [2.06]}, "own_bonds_Å": {"C2–C5": 1.53, "Al1–C9": 2.01, "C9–C12": 1.54, "Al1–C16": 2.02, "C16–C19": 1.52}, "bader_charge_e": 0.09, "bader_charges_e": {"Al1": 1.97, "C2": -0.25, "C5": 0.02, "C9": -0.63, "C12": 0.02, "C16": -0.62, "C19": 0.02}, "work_function_eV": {"the_layer_alone": 3.85, "with_it": 4.01}, "wavenumbers_cm-1": "48i 39 68 76 98 109 113 118 136 144 164 201 218 237 264 266 281 305 373 506 540 577 596 624 884 892 905 924 939 941 962 986 1019 1147 1154 1163 1203 1204 1221 1338 1351 1359 1383 1396 1406 1421 1440 1443 1443 1450 1453 2779 2828 2865 2870 2881 2895 2899 2919 2929 2939 2942 2947 2983 2986 2992", "to_the_nearest_spectators_Å": ["H4–H(l) 2.10", "H4–H(l) 2.65", "C19–H(l) 2.66"]}}, "notes": ["Some of the clean face's values are from a cell of another width.", "In RPBE the reactant lies above the free molecule at this structure, so barriers and rates from that state mean little there."], "run_times": ["a search for a fragment's layers with the learned potential PET-MAD (212 atoms): 7,617 s on 16 vCPUs (AMD EPYC).", "anneals by molecular dynamics, and relaxations with a learned potential, and not DFT (142 atoms): 102 s on one shared H100.", "relaxations with a learned potential, and not DFT (142 atoms): 1 s on one shared H100.", "rev-vdW-DF2 relaxation of a slab in our DFT code, 5 runs (142 atoms): 175 to 1,726 s each on 16 vCPUs (AMD EPYC, Intel Xeon).", "rev-vdW-DF2 single point on a slab in our DFT code, with a search for lower electronic states, 3 runs (142 to 164 atoms): 155 to 382 s each on 16 vCPUs (AMD EPYC, Intel Xeon).", "a search for a fragment's poses with the learned potential PET-MAD (134 atoms): 1,502 s on 16 vCPUs (AMD EPYC).", "a search for a step's saddles with the learned potential PET-MAD, 2 runs (134 to 164 atoms): 1,001 to 3,654 s each on 16 vCPUs (AMD EPYC, Intel Xeon).", "a search for a fragment's poses among spectators with the learned potential PET-MAD (164 atoms): 2,414 s on 16 vCPUs (Intel Xeon).", "rev-vdW-DF2 search for a saddle and its ends in our DFT code, with the learned potential PET-MAD choosing the steps (164 atoms): 2,666 s on 16 vCPUs (Intel Xeon).", "r²SCAN+rVV10 single point on a slab in our DFT code, with a search for lower electronic states, 2 runs (142 to 164 atoms): 247 to 433 s each on 16 vCPUs (AMD EPYC).", "optB88-vdW single point on a slab in our DFT code, with a search for lower electronic states, 2 runs (142 to 164 atoms): 80 to 230 s each on 16 vCPUs (AMD EPYC, Intel Xeon).", "RPBE single point on a slab in our DFT code, with a search for lower electronic states, 2 runs (142 to 164 atoms): 70 to 86 s each on 16 vCPUs (AMD EPYC, Intel Xeon).", "rev-vdW-DF2 force constants of an adsorbate by finite differences in our DFT code, 4 runs (164 atoms): 1,107 to 3,907 s each on 16 vCPUs (Intel Xeon)."]}